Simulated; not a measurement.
{"formula": "Hf5Fe4Co", "space_group": "P4/mmm", "property": "magnetic ground state among collinear orders", "method": {"name": "r²SCAN", "program": "dft", "known_error": "On metals of V to Ni other than oxides and halides in our tests, it told rightly whether a magnet has a net moment or is an antiferromagnet in 82 of 96, made strong magnets' net moments 14% too large on average, and gave moments to 13 of 22 that have no magnetic order. Its competing phases and elements may have used any of our builds. Put on one zero, their energies agreed within 0.13 meV per atom in nine of ten, but about one magnetic run in fifty ended in another state."}, "notes": ["The moments are spins alone, and a site's is that within a sphere whose radius is about 0.4 of its atom's shortest bond.", "A label such as Fe1 counts that element's sites, in the structure's order.", "The values with spin–orbit coupling rest on a further run, with no atom moved and the spins started along c. All the others leave it out.", "r²SCAN puts the magnetic metals Cr, Fe and Co too low in energy beside many of their compounds, so one that has been made can seem unstable, most of all where that element is among its competing phases.", "Plain r²SCAN's moments in the antiferromagnetic metals that we tested were about right where the measured ones are large, but 1 to 2 μB too high where those are about 2 μB or less. Plain r²SCAN also gives moments, small or large, to many metals that have no magnetic order."], "caution": "Some of these results are doubtful; see the notes after them.", "structure": {"cell": {"a": 3.133, "c": 15.803}, "sites": [["Hf", "1a", 0, 0, 0], ["Hf", "2g", 0, 0, 0.1985], ["Hf", "2g", 0, 0, 0.3975], ["Fe", "2h", 0.5, 0.5, 0.0997], ["Fe", "2h", 0.5, 0.5, 0.2995], ["Co", "1d", 0.5, 0.5, 0.5]], "relaxed_in": "r²SCAN", "starting_structure": "a calculated one from the Alexandria database"}, "values": {"magnetic_order": "antiferromagnetic", "kind_of_order_is_decided_in_this_method": true, "net_moment_μB_per_formula_unit": 0.0, "site_moments_μB": {"Fe1": [1.01, -1.01], "Fe2": [1.09, -1.09], "Co": [1.34, -1.34]}, "with_spin_orbit": {"sizes_of_spin_moments_μB": {"Fe": 1.03, "Co": 1.33}}, "without_it_on_the_same_k_points": {"sizes_of_spin_moments_μB": {"Fe": 1.02, "Co": 1.34}}, "list_of_orders": [{"order": "the ground state's order (spins opposed in none of the Fe1–Fe1 pairs at 3.11 Å, half at 3.13 Å, none of the Fe1–Fe2 pairs at 3.15 Å and 3/4 of the Fe1–Fe1 pairs at 4.42 Å)", "energy_meV_per_magnetic_atom": -1.0}, {"order": "parallel spins (1.0 μB on only half of the Fe)", "energy_meV_per_magnetic_atom": 0}, {"order": "another order (1.0 μB on only half of the Fe)", "energy_meV_per_magnetic_atom": 0.9}, {"order": "spins opposed in all of the Fe1–Fe1 pairs at 3.11 Å, half at 3.13 Å, none of the Fe1–Fe2 pairs at 3.15 Å and 3/4 of the Fe1–Fe1 pairs at 4.42 Å (0.5 to 1.0 μB on Fe)", "energy_meV_per_magnetic_atom": 7.4}]}, "ground_state": {"method": "r²SCAN", "program": "dft", "energy_above_hull_meV_per_atom": 51}, "notes_on_the_results": {"notes": ["By their coarse meshes of k-points, the list's energies can be several meV off.", "Spins are opposed in half of the Co–Co pairs at 3.13 Å and in half of the Fe1–Fe1 pairs at 3.13 Å. The spins form alternating (100) layers, 3.1 Å apart.", "This is the lowest state found from 33 collinear starts. The list's distances and energies, per Fe or Co atom, are from rougher runs with fewer k-points, on the structure relaxed from parallel spins. With the two compared states relaxed and with the full k-points, this state lies 7.7 meV per Fe or Co atom below parallel spins. The list leaves out further states, from +15.4 up.", "In its magnetic order, a distortion strains the crystal by up to 0.7%, which is averaged out in the structure that is given."]}}